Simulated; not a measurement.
{"formula": "Mn5SiC", "space_group": "Cmcm", "property": "magnetic moments under pressure", "method": {"name": "r²SCAN, from cells of slightly less and more volume with the shape and atoms relaxed, at 0 K", "program": "dft", "known_error": "In our tests of r²SCAN on three strongly magnetic metals, the net moment's fall with pressure was within 12% of the measured one in two of them, but three times too small in YFe₂, and in 29 crystals whose d ln m/d ln V was 1 or more, another meta-GGA found no magnetic order in half, and typically differed by a factor of two in the rest."}, "notes": ["r²SCAN can give V, Cr or Mn moments that are too large, or that the real metal lacks, and may then make it far too soft. In one test, on ten metals in which a third or more of the atoms were of those elements and had at least 1 μB, three bulk moduli were 24 to 43% below the measured ones, and the rest within 18%.", "The remaining notes are on the crystal's structure and ground state.", "r²SCAN can give a metal moments that are too large, or that the real one lacks, and can choose the wrong order.", "r²SCAN's large moments on Mn made several metals' volumes over 5% too large in our tests."], "values": {"log_moment_slope_with_log_volume": 1.45, "hydrostatic_bulk_modulus_GPa": 132}, "structure": {"cell": {"a": 10.192, "b": 8.13, "c": 7.548}, "sites": [["Mn", "4c", 0, 0.0425, 0.25], ["Mn", "4c", 0, 0.6364, 0.25], ["Mn", "8e", 0.3767, 0, 0], ["Mn", "8g", 0.1244, 0.3197, 0.25], ["Mn", "16h", 0.1475, 0.1628, 0.5595], ["Si", "8g", 0.2487, 0.0785, 0.25], ["C", "8f", 0, 0.3124, 0.0436]], "relaxed_in": "r²SCAN", "starting_structure": "a measured one from the Crystallography Open Database"}, "ground_state": {"method": "r²SCAN", "program": "dft", "energy_above_hull_meV_per_atom": 15, "magnetic_order": "ferrimagnetic"}, "notes_on_the_results": {"notes": ["With 2% less and more volume (steps of 0.02 in ln V), and the shape and atoms relaxed, in the same magnetic order, the pressure changes by +2.78 and −2.49 GPa, which is a bulk modulus of 132 GPa. Each 1% of volume changes a by 0.22%, b by 0.43% and c by 0.35%.", "The integral of the spin density's size, which is 1.96 μB per atom, changes by −3.03% when squeezed and by +2.77% when stretched, so d ln m/d ln V is 1.45. The net moment changes by −0.272 and +0.255 μB per formula unit.", "The remaining notes are on the crystal's structure and ground state.", "The crystal's relaxation began in space group Cmc2_1 with 28 atoms in the primitive cell, and ended within 0.03 Å of the higher symmetry of space group Cmcm."]}, "run_times": {"this_property": ["r²SCAN relaxation in a fixed cell, 8 runs (28 atoms, 300 k-points, spin-polarised): from 1.9 min (2 steps) to 3.6 min (5 steps) on 16 vCPUs (AMD EPYC), summing to 24 min."]}}